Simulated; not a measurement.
{"formula": "Na2NpN3", "space_group": "C2/m", "property": "orbital make-up of the electronic states", "method": {"name": "r²SCAN, with Löwdin's projections of the states", "program": "our DFT code", "known_error": "In our tests on 61 crystals, our DFT code and VASP agreed within 0.05 eV on a centre and 1 point on a share nine times in ten, but another choice of orbitals often changes a share by 10 to 60% of itself, and typically moves a centre by 0.1 eV, or by 0.3 for an early metal's d and 0.7 for a metal's p."}, "notes": ["Our DFT code projects the states on free atoms' orbitals, made orthogonal by Löwdin's method, and our own script averages over energy, so counts and shares are approximate.", "A shell's centre is the mean energy of the middle 80% of its filled states, over all its element's atoms, and its marks are the means around their 10% and 90% points. Its count includes its share of the bonds, so a formally empty shell has one too.", "What a shell has below the lowest energy that is counted, as in the 2s bands of N, O and F, is left out, so its count can be short.", "Energies are from the valence-band top, and states are counted down to −12 eV. A shell may have gaps between its marks, so its centre is a mean and needn't be a level. Weight in a distant band can pull a mark far out, and the centre too.", "In reality the 5f states of Np are much changed by spin–orbit coupling and by correlation, which are left out, so their figures are only a rough guide.", "The shares of the highest filled and the lowest empty state are means over any states that are degenerate with them. Those within 0.3 eV can differ, since a flatter band nearby can outweigh that state.", "The rest of the states lies in shells that aren't named, such as most elements' outer s, or in no orbital, as between the atoms. Most metals' empty p shells aren't projected on, so their neighbours' counts and shares take in part of that weight.", "The d shell of Np is wide enough to take in part of the neighbours' states, so its weight in the filled states can be too high.", "The remaining notes are on the crystal's structure and ground state.", "With spin–orbit coupling a gap in r²SCAN is usually too narrow, so it needn't be nearer the real one than the gap without."], "structure": {"cell": {"a": 6.031, "b": 9.969, "c": 6.012, "beta": 111.77}, "sites": [["Na", "2a", 0, 0, 0], ["Na", "2d", 0, 0.5, 0.5], ["Na", "4g", 0, 0.3427, 0], ["Np", "4h", 0, 0.1684, 0.5], ["N", "4i", 0.1815, 0, 0.6985], ["N", "8j", 0.2582, 0.1968, 0.3099]], "relaxed_in": "r²SCAN", "starting_structure": "a calculated one from the Alexandria database"}, "values": {"filled_shells": {"Np 6d": {"electrons_per_atom": 2.1, "centre_eV": -3.27, "lower_mark_eV": -6.8, "upper_mark_eV": -1.6}, "Np 5f": {"electrons_per_atom": 3.8, "centre_eV": -1.69, "lower_mark_eV": -3.2, "upper_mark_eV": -0.5}, "N 2p": {"electrons_per_atom": 3.8, "centre_eV": -2.22, "lower_mark_eV": -3.8, "upper_mark_eV": -0.7}}, "shares_within_0.3_eV_of_the_valence_band_top_percent": {"N 2p": 68, "Np 5f": 22, "Np 6d": 2, "the rest": 8}, "shares_within_0.3_eV_of_the_conduction_band_bottom_percent": {"Np 5f": 92, "N 2p": 6, "Np 6d": 1, "the rest": 1}, "shares_of_the_highest_filled_state_percent": {"N 2p": 73, "Np 5f": 18, "Np 6d": 1, "the rest": 8}, "shares_of_the_lowest_empty_state_percent": {"Np 5f": 81, "N 2p": 17, "the rest": 2}}, "ground_state": {"method": "r²SCAN", "program": "our DFT code", "energy_above_hull_meV_per_atom": 50, "magnetic_order": "none"}, "notes_on_the_results": {"notes": ["The remaining notes are on the crystal's structure and ground state.", "At its size, the gap in r²SCAN is typically 20 to 40% too narrow, by our tests, and can be under half the real one."]}, "run_times": {"this_property": ["Our DFT code, r²SCAN single point with density of states (12 atoms, 6×6×6 k-mesh, 1,440-point k-mesh for the density of states): 17 s on 16 vCPUs (AMD EPYC)."]}}